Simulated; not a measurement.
{"formula": "Co2Rh5Ir3", "space_group": "C2/m", "property": "altermagnetism and spin splitting", "method": {"name": "r²SCAN", "program": "dft", "known_error": "Its classing of a given order agreed with a second analysis for all 137 antiferromagnets in our tests, so it is as sure as the calculated order and structure."}, "notes": ["The values leave out spin–orbit coupling.", "The remaining notes are on the crystal's structure and ground state.", "r²SCAN puts the magnetic metals Cr, Fe and Co too low in energy beside many of their compounds, so one that has been made can seem unstable, most of all where that element is among its competing phases.", "r²SCAN can give a metal moments that are too large, or that the real one lacks, and can choose the wrong order."], "structure": {"cell": {"a": 8.83, "b": 2.679, "c": 11.593, "beta": 101.62}, "sites": [["Co", "4i", 0.4006, 0, 0.8016], ["Rh", "2a", 0, 0, 0], ["Rh", "4i", 0.1979, 0, 0.3944], ["Rh", "4i", 0.2989, 0, 0.1011], ["Ir", "2d", 0, 0.5, 0.5], ["Ir", "4i", 0.0989, 0, 0.7035]], "relaxed_in": "r²SCAN", "starting_structure": "a calculated one from the Alexandria database"}, "values": {"is_altermagnet": false, "largest_spin_moment_within_a_sphere_μB": 2.1}, "ground_state": {"method": "r²SCAN", "program": "dft", "energy_above_hull_meV_per_atom": 45, "magnetic_order": "antiferromagnetic"}, "notes_on_the_results": {"notes": ["In the calculated order, spins are parallel out to 2.68 Å, and opposed in all of the Co–Co pairs at 4.58 Å and in none at 4.61 Å. The real crystal's pattern can be another.", "It isn't an altermagnet, since an inversion takes one spin's atoms to the other's, which makes the two spins' bands the same at every k-point. None of the orders that were searched is one."]}}